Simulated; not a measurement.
{"formula": "C6H6CdINO3", "space_group": "P-1", "property": "Bader charges", "method": {"name": "r²SCAN+rVV10, with Bader's analysis of the density", "program": "our DFT code", "known_error": "In our tests on over 100 crystals, our DFT code's and VASP's mean charges of an element differed by 0.01 e in the median, and by about 0.3 e at most, in perchlorates, where our DFT code's match a calculation with all the electrons."}, "notes": ["Sites are numbered by element in the order of the structure's list, and are given only where an element's atoms differ by 0.05 e or more.", "A Bader charge is not an oxidation state: in a salt it's usually smaller, and in an alloy it also counts how the atoms share the space.", "Our own script averages the atoms' charges, and gives any maximum of the density on a bond between two like atoms of a non-metal or metalloid to those atoms.", "The values leave out spin–orbit coupling.", "The remaining notes are on the crystal's structure and ground state.", "The gap in r²SCAN+rVV10 is typically 20 to 30% too narrow, by our tests.", "With spin–orbit coupling a gap in r²SCAN+rVV10 is usually too narrow, so it needn't be nearer the real one than the gap without."], "structure": {"cell": {"a": 7.363, "b": 7.991, "c": 8.86, "alpha": 104.05, "beta": 93.16, "gamma": 114.25}, "sites": [["N", "2i", 0.2124, 0.3476, 0.1998], ["H", "2i", 0.1553, 0.2045, 0.3699], ["H", "2i", 0.2699, 0.4706, 0.0179], ["H", "2i", 0.2897, 0.9255, 0.9436], ["H", "2i", 0.3254, 0.2036, 0.8434], ["H", "2i", 0.3631, 0.1194, 0.5264], ["H", "2i", 0.3854, 0.322, 0.6205], ["Cd", "2i", 0.2009, 0.614, 0.361], ["C", "2i", 0.1949, 0.2001, 0.2532], ["C", "2i", 0.2116, 0.8888, 0.2318], ["C", "2i", 0.2234, 0.0462, 0.1651], ["C", "2i", 0.2583, 0.3476, 0.0554], ["C", "2i", 0.2687, 0.0454, 0.0145], ["C", "2i", 0.2873, 0.1987, 0.9592], ["O", "2i", 0.1959, 0.735, 0.1412], ["O", "2i", 0.2191, 0.9169, 0.3809], ["O", "2i", 0.4451, 0.2332, 0.6173], ["I", "2i", 0.245, 0.5766, 0.6741]], "relaxed_in": "r²SCAN+rVV10", "starting_structure": "a measured one from the Crystallography Open Database"}, "values": {"mean_charges_e": {"N": -1.35, "H": 0.28, "Cd": 1.19, "C": 0.46, "O": -1.24, "I": -0.51}, "charges_of_unlike_sites_e": {"H1": 0.09, "H2": 0.12, "H3": 0.11, "H4": 0.12, "H5": 0.65, "H6": 0.58, "C1": 0.55, "C2": 1.71, "C3": 0.0, "C4": 0.52, "C5": -0.02, "C6": -0.02}, "mean_basin_volumes_Å3": {"N": 13.8, "H": 4.9, "Cd": 16.8, "C": 9.6, "O": 18.0, "I": 48.5}}, "ground_state": {"method": "r²SCAN+rVV10", "program": "our DFT code", "energy_above_hull_meV_per_atom": 163, "magnetic_order": "none"}, "notes_on_the_results": {"notes": ["The basins leave out 3% of the cell, where the density is under 0.001 electrons per bohr³."]}, "run_times": {"this_property": ["Our DFT code, r²SCAN+rVV10 single point with Bader charges (36 atoms, 96 k-points): 99 s on 16 vCPUs (AMD EPYC)."]}}